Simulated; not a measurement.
{"formula": "CaZrO3", "space_group": "Pnma", "property": "the elastic constants, and the bulk, shear and Young's moduli", "method": {"name": "small strains, starting from the crystal as relaxed in optB86b-vdW", "program": "VASP 6.6.1", "run_in": "optB86b-vdW", "as_run": ["VASP strained the relaxed crystal, in optB86b-vdW."], "in_general": "The cell is strained slightly along each independent direction, its atoms are relaxed, and the elastic constants are read from the stresses, in the ground state's own method and magnetic order. The moduli are Hill's means for a dense polycrystal at 0 K. They say how a perfect crystal gives at first, and nothing of when it yields or breaks. Our DFT code, VASP or ABINIT gives the forces and stresses, and our own scripts fit the constants to them. Outside our DFT code they also relax the atoms, and they correct VASP's stress for its cutoff."}, "notes": ["VASP strained the relaxed crystal, in optB86b-vdW."], "structure": {"cell": {"a": 5.773, "b": 8.009, "c": 5.572}, "sites": [["Ca", "4c", 0.0526, 0.25, 0.486], ["Zr", "4a", 0, 0, 0], ["O", "4c", 0.4576, 0.25, 0.6095], ["O", "8d", 0.1993, 0.5581, 0.6964]], "relaxed_in": "optB86b-vdW", "starting_structure": "a measured one from the Crystallography Open Database"}, "values": {"bulk_modulus_in_GPa": 158, "shear_modulus_in_GPa": 90, "Young's_modulus_in_GPa": 226}, "notes_on_the_results": {"notes": ["Elastic constants in GPa (atoms relaxed under strains of about 1%, x along a and y in the plane of a and b): C₁₁ = 301, C₁₂ = 88.2, C₁₃ = 116, C₂₂ = 283, C₂₃ = 87.7, C₃₃ = 257, C₄₄ = 80.7, C₅₅ = 94.3, C₆₆ = 92.3.", "A polycrystal, by Hill's mean: bulk modulus 158 GPa, shear modulus 89.6 GPa, Young's modulus 226 GPa, Poisson's ratio 0.26."]}, "run_times": {"this_calculation": ["The learned potential PET-OMat, finite-difference Hessian to precondition DFT's relaxation, 7 runs (20 atoms): 8 to 9 s each on 4 vCPUs (Intel Xeon), summing to 58 s.", "VASP, optB86b-vdW relaxation in a fixed cell for the elastic constants, 7 runs (20 atoms, 72 k-points): from 2.5 min (2 steps) to 5.0 min (3 steps) on 32 vCPUs, summing to 25 min.", "Together these used 13 vCPU-hours."]}}